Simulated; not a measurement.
{"title": "Selective deposition: binding and first reactions of Ru(tmm)(CO)₃ [tricarbonyl(trimethylenemethane)ruthenium] on amorphous TiO₂ with 4.1 OH per nm²", "notation": "A star marks what is bound to the surface. ·H marks a molecule or ligand that has taken up a hydrogen. tmm is trimethylenemethane and CO is carbonyl.", "series": [{"series": "Selective deposition: Ru(tmm)(CO)₃ [tricarbonyl(trimethylenemethane)ruthenium] on each surface", "what_changes": "the surface"}, {"series": "Selective deposition: each precursor on amorphous TiO₂ with 4.1 OH per nm²", "what_changes": "the precursor"}], "method": {"slab": "The slab is a free film of fixed area, which a learned potential quenched from the melt and r²SCAN+rVV10 relaxed. Its lower part is held, and its back is bare. r²SCAN+rVV10 chose the places of three split water molecules on top, and found none of the potential's annealed forms lower. For this record DFT relaxed all but the 47 held atoms of the slab's 117 (Ti₃₆H₆O₇₅), in a periodic cell of 13.00 by 13.00 Å at 120° (1.46 nm²) that is 32.5 Å high.", "dft": "Plane-wave PAW DFT, with a cutoff of 540 eV (around which the plane waves fade out), the Γ point alone, Gaussian smearing of 0.01 eV and a dipole correction. Each gas is one molecule in a box, at the same cutoff. Structures were converged on r²SCAN+rVV10's own forces, to 0.03 eV/Å unless a doubt says otherwise, by our optimiser, in which a learned potential only chooses the next point. Each energy is then a single point with a search for lower electronic states, magnetic ones included. The values in HSE06-D3(BJ), optB88-vdW, rev-vdW-DF2 and ωB97M-V are such single points on r²SCAN+rVV10's structures, and not those methods' own minima or saddles. ωB97M-V was run only where r²SCAN+rVV10 gives the slab a gap of over 1.2 eV in all the states concerned.", "search_for_poses": "Poses of the whole molecule were proposed by the learned potential PET-MAD-S 1.6.0 and another learned potential, from 240 starts and by brief heating. DFT relaxed 7 of the lowest. The bound state is the lowest that stayed whole, of those and of the reactions' own starts, and a lower one may exist.", "search_for_reactions": "The sorts of reaction were chosen by rule, from the molecule's groups and the face's sites. Each was searched with the potential PET-MAD (PET-MAD-S 1.6, learned from r²SCAN without spin), with D3(BJ) added, from many docked starts at a few sites of each kind and from the lowest poses, by climbing from half-made bonds and by driving them. A second search with a learned potential proposed further paths. DFT followed the likeliest paths of the likeliest sorts, going by their tops and by how firmly their products are held. A product is its own path's, and a lower one may lie at another site. A saddle has a negative curvature in DFT, and was followed down on both sides. No barrier was searched for between the gas, the bound state and a path's own start. A lower path, or another reaction altogether, may exist.", "warnings": "The optimiser's points go through the program's interface for dynamics, which can warn of a trajectory's energy whenever the search jumps to an unrelated structure. A real change of electronic state at a given structure shows against its single point, and is then listed as a doubt.", "states": "All of these are r²SCAN+rVV10's, unless a key names another method. An atom's number is its place in the cell, and a bonded neighbour is any atom within about 1.3 times the sum of the covalent radii, which at a saddle can be a mere contact. Energies count from the surface before the step, with any arriving gas far away. An imaginary wavenumber is from DFT's curvature along a direction that the optimiser's model gave, so its size is a lower limit. A slab's gap and edges are those of the whole thin slab at its k-points, surface states and underside included, so they aren't the material's own. Where a molecule has no bound empty level, its LUMO is a state of its box. The dipole is the whole cell's, and is positive where its positive end is on top. Lists of vibrations hold the other atoms still, and so can give a smaller imaginary one. Positions are those of the molecule and the atoms that hold it, with the vacuum along +z."}, "known_errors": ["This method's transition states missed our check against measurements: r²SCAN+rVV10 put 18 of 19, mostly of small molecules on silicon and metals, lower against the gas than experiments do, and was off by 0.38 eV on average (76% of their mean size, or 3.7 decades in a rate at 250 °C), and rev-vdW-DF2 by 0.30 eV (59%). A second check judged r²SCAN+rVV10's mean errors by pass marks that we fixed beforehand. Its measurements are mostly of small molecules, and its desorptions mostly of weakly bound ones, near 200 K. The 55 free-energy barriers to desorption from metals were 22% off, mostly too high, which passes, but is no better than guessing one value for all (rev-vdW-DF2 was 30% off, mostly too low, and misses). Without Au and Ag r²SCAN+rVV10's error is 32%, which would miss. The 31 on bare oxides and graphite were 18% off, which passes (rev-vdW-DF2 was 29% off, and misses). The 20 prefactors of desorption were 1.5 decades off, mostly too high, which only just passes, but is no better than guessing one value for all. The 16 free-energy barriers to a first reaction on metals were 26% off, mostly too low, which misses (rev-vdW-DF2 was 26% off, mostly too low, and misses). The 14 free-energy barriers to a layer's decomposition on metals were 51% off, mostly too high, which misses, and is no better than guessing one value for all (rev-vdW-DF2 was 50% off, and misses). The worst was four times too high, in a perfect layer that left its fragments no free site, and 3 more layers gave no value. The 10 chances that a precursor reacts at a collision were 4.2 decades off, too high in 8, which misses, and is no better than guessing one value for all (rev-vdW-DF2 was 4.0 decades off, too high in 8, and misses). About half of those references are our estimates from the dose that saturates a face, whereas the calculation is for its best site. The 12 chances that H₂ or CH₄ reacts at a collision with a metal were 1.6 decades off, too high in 12, which passes (rev-vdW-DF2 was 1.0 decades off, too high in 10, and passes). The 43 full layers' densities were 27% off, which misses. On metals the outcome was right for 42 of 43 molecules that react on heating, and 18 of 27 that leave whole, which misses. Another 5 of its slowest cases hadn't ended. No rate was checked for a precursor of Mo, Ru or Hf, on a native oxide, or for any precursor on a layer.", "In r²SCAN+rVV10, 39 bound states moved by 0.02 eV on average (1% of the binding), and by 0.2 eV at most. The tops of 34 fastest reactions moved by 0.11 eV (11% of the barrier): four were lower by 0.1 to 0.5 eV, and three were higher, the worst by 0.8 and 1.2 eV. Once a slower reaction's top fell by 0.5 eV, which made it the fastest. Both searches share their potentials and their rules for sites, so they can miss the same path.", "Outside the rates, energies are electronic ones, extrapolated to no smearing, with no zero-point, thermal or entropy terms and no spin–orbit coupling. They hold for this slab and coverage, and the slab's size wasn't varied for this case.", "The face is one ideal slab, without steps, defects or impurities other than any that its description names, and it carries one such molecule in each cell.", "These are calculated steps on ideal slabs, and no forecast of whether or where a film grows, even where the methods agree. A rule that we built on such steps called 22 of 50 published cases of selective deposition rightly (44%), where always saying “no selectivity” gets 25."], "binding": {"value": {"quantity": "adsorption energy, which is negative where it binds. With its sign turned it's the barrier to desorption, if none lies in the way of adsorption", "eV": {"r²SCAN+rVV10": -0.84, "HSE06-D3(BJ)": -1.03, "optB88-vdW": -0.98, "rev-vdW-DF2": -0.67, "ωB97M-V": -0.87}, "agreement": "The slab's 5 methods with dispersion agree on the sign, and span 0.36 eV, or 43% of r²SCAN+rVV10's value."}, "relaxed_poses_above_the_lowest_in_r²SCAN+rVV10_eV": "0.00, 0.00, 0.00, 0.04, 0.05, 0.05, 0.09. These are the relaxations' own energies, before any search for a lower magnetic state.", "held_by": "1 hydrogen bond between its O and the face's H", "shortest_distances_Å": {"its O to the face's H": 2.29}, "states": {"the surface alone": {"bonded_neighbours_Å": {"O115": "H116 0.96, Ti100 1.81", "H116": "O115 0.96"}, "bader_charges_e": {"O115": -1.13, "H116": 0.6}, "gap_eV": {"r²SCAN+rVV10": 3.22, "HSE06-D3(BJ)": 4.4}, "band_edges_from_the_vacuum_eV": {"r²SCAN+rVV10": {"highest_filled": -7.81, "lowest_empty": -4.6}, "HSE06-D3(BJ)": {"highest_filled": -8.55, "lowest_empty": -4.15}}, "dipole_e_Å": 0.3}, "the free molecule": {"bonded_neighbours_Å": {"Ru118": "C131 1.91, C129 1.91, C133 1.91, C120 2.08, C119 2.24, C122 2.24, C121 2.24", "H123": "C119 1.08", "O132": "C131 1.14"}, "bader_charges_e": {"Ru118": 0.9, "H123": 0.03, "O132": -1.19}, "homo_lumo_gap_eV": {"r²SCAN+rVV10": 5.03, "HSE06-D3(BJ)": 5.85}}, "the bound molecule": {"bonded_neighbours_Å": {"O115": "H116 0.96, Ti100 1.82", "H116": "O115 0.96", "Ru118": "C131 1.90, C133 1.91, C129 1.92, C120 2.08, C121 2.23, C122 2.24, C119 2.25", "H123": "C119 1.08", "O132": "C131 1.15"}, "bader_charges_e": {"O115": -1.14, "H116": 0.6, "Ru118": 0.9, "H123": 0.07, "O132": -1.21, "sum over the atoms from the gas": 0.0}, "gap_eV": {"r²SCAN+rVV10": 2.2, "HSE06-D3(BJ)": 3.02}, "dipole_e_Å": 0.24}}, "vibrations": {"method": "r²SCAN+rVV10, harmonic, with imaginary wavenumbers written as negative", "moving_atoms": "C7H6O3Ru", "zero_point_energy_less_the_reactants_eV": 0.02, "wavenumbers_per_cm": [3225, 3224, 3222, 3126, 3123, 3121, 2104, 2046, 2007, 1504, 1490, 1482, 1369, 1363, 1050, 1043, 995, 967, 934, 919, 912, 852, 840, 798, 788, 567, 554, 549, 489, 482, 479, 472, 468, 439, 438, 431, 400, 366, 350, 119, 118, 108, 99, 87, 83, 63, 45, 40, 34, 33, 26]}, "positions_Å": "Ti100 -0.37 8.27 15.31; O115 -0.87 9.07 16.86; H116 -1.71 8.81 17.26; Ru118 -3.40 12.32 17.85; C119 -1.22 12.09 18.33; C120 -1.53 13.08 17.34; C121 -2.23 14.22 17.84; C122 -2.02 12.55 16.10; H123 -0.80 11.15 18.01; H124 -0.96 12.42 19.33; H125 -2.61 14.95 17.13; H126 -1.99 14.60 18.82; H127 -2.39 13.23 15.35; H128 -1.64 11.60 15.76; C129 -4.02 12.41 19.66; O130 -4.35 12.48 20.75; C131 -3.78 10.48 17.54; O132 -3.94 9.36 17.33; C133 -4.95 13.12 17.05; O134 -5.83 13.68 16.58"}, "reactions": [{"sort": "addition of the face's O–H to its tmm ligand and its Ru", "equation": "O–H* + Ru(tmm)(CO)₃ → O–Ru(CO)₃(tmm·H)*", "reacting_bonds": {"where_the_path's_search_began": "at an OH bonded to one Ti, with that group's own hydrogen", "bonds_to_form": ["H116–C122", "Ru118–O115"], "bonds_to_break": ["O115–H116"], "bonds_free_to_break_or_stay": ["Ru118–C122"]}, "outcome": "Two saddles were found on the path. DFT relaxed another start to a lower form of the product than the path's end, and that gives the reaction energy. No way to it was joined.", "values": [{"quantity": "barrier, from the bound molecule to the highest saddle", "eV": {"r²SCAN+rVV10": 1.13, "HSE06-D3(BJ)": 1.25, "optB88-vdW": 1.08, "rev-vdW-DF2": 1.03}, "agreement": "The slab's 4 methods with dispersion span 0.22 eV, or 19% of r²SCAN+rVV10's value."}, {"quantity": "energy of the highest saddle, from the reactants apart", "eV": {"r²SCAN+rVV10": 0.29, "HSE06-D3(BJ)": 0.22, "optB88-vdW": 0.1, "rev-vdW-DF2": 0.35}, "agreement": "The slab's 4 methods with dispersion agree on the sign, and span 0.25 eV, or 86% of r²SCAN+rVV10's value."}, {"quantity": "reaction energy with all the products on the surface, from the reactants apart", "eV": {"r²SCAN+rVV10": -1.5, "HSE06-D3(BJ)": -1.63, "optB88-vdW": -1.67, "rev-vdW-DF2": -1.31}, "agreement": "The slab's 4 methods with dispersion agree on the sign, and span 0.36 eV, or 24% of r²SCAN+rVV10's value."}], "states": [{"state": "the path's start", "is": "a minimum", "energy_eV": -0.72, "lengths_Å": {"H116–C122": 2.26, "Ru118–O115": 3.63, "O115–H116": 0.97, "Ru118–C122": 2.26}, "bonded_neighbours_Å": {"O115": "H116 0.97, Ti100 1.80", "H116": "O115 0.97", "Ru118": "C129 1.91, C131 1.92, C133 1.92, C120 2.07, C121 2.23, C119 2.25, C122 2.26", "C122": "H127 1.09, H128 1.09, C120 1.43, Ru118 2.26"}, "bader_charges_e": {"O115": -1.15, "H116": 0.6, "Ru118": 0.89, "C122": -0.2, "sum over the atoms from the gas": 0.06}, "gap_eV": {"r²SCAN+rVV10": 2.6, "HSE06-D3(BJ)": 3.45}, "dipole_e_Å": 0.28}, {"state": "saddle 1", "is": "a saddle", "energy_eV": 0.29, "lengths_Å": {"H116–C122": 2.0, "Ru118–O115": 2.68, "O115–H116": 0.98, "Ru118–C122": 3.07}, "angles_deg": {"O115–H116–C122": 159, "Ru118–C122–H116": 60, "H116–O115–Ru118": 80, "C122–Ru118–O115": 61}, "imaginary_wavenumber_per_cm": 95, "bonded_neighbours_Å": {"O115": "H116 0.98, Ti100 1.85", "H116": "O115 0.98", "Ru118": "C129 1.83, C133 1.94, C131 1.94, C121 2.20, C119 2.21, C120 2.27", "C122": "H127 1.08, H128 1.09, C120 1.39"}, "bader_charges_e": {"O115": -1.18, "H116": 0.58, "Ru118": 0.96, "C122": -0.21, "sum over the atoms from the gas": 0.07}, "gap_eV": {"r²SCAN+rVV10": 1.18, "HSE06-D3(BJ)": 1.91}, "dipole_e_Å": 0.29}, {"state": "intermediate 1", "is": "a minimum", "energy_eV": -0.1, "lengths_Å": {"H116–C122": 1.79, "Ru118–O115": 2.16, "O115–H116": 1.02, "Ru118–C122": 3.47}}, {"state": "saddle 2", "is": "a saddle", "energy_eV": -0.08, "lengths_Å": {"H116–C122": 1.53, "Ru118–O115": 2.14, "O115–H116": 1.11, "Ru118–C122": 3.37}, "angles_deg": {"O115–H116–C122": 159, "Ru118–C122–H116": 48, "H116–O115–Ru118": 102, "C122–Ru118–O115": 50}, "imaginary_wavenumber_per_cm": 375, "bonded_neighbours_Å": {"O115": "H116 1.11, Ti100 1.84, Ru118 2.14", "H116": "O115 1.11", "Ru118": "C129 1.85, C131 1.93, C133 1.93, C121 2.23, C119 2.24, C120 2.45, O115 2.14", "C122": "H128 1.08, H127 1.08, C120 1.40"}, "bader_charges_e": {"O115": -1.14, "H116": 0.51, "Ru118": 1.04, "C122": -0.21, "sum over the atoms from the gas": 0.1}, "gap_eV": {"r²SCAN+rVV10": 1.28, "HSE06-D3(BJ)": 2.06}, "dipole_e_Å": 0.3}, {"state": "the path's end", "is": "a minimum", "energy_eV": -1.17, "lengths_Å": {"H116–C122": 1.09, "Ru118–O115": 2.06, "O115–H116": 2.67, "Ru118–C122": 3.32}, "bonded_neighbours_Å": {"O115": "Ti100 1.72, Ru118 2.06", "H116": "C122 1.09", "Ru118": "C129 1.87, C131 1.92, C133 1.93, C121 2.28, C119 2.28, C120 2.30, O115 2.06", "C122": "H127 1.09, H116 1.09, H128 1.10, C120 1.49"}, "bader_charges_e": {"O115": -1.04, "H116": 0.02, "Ru118": 1.09, "C122": 0.04, "sum over the atoms from the gas": 0.71}, "gap_eV": {"r²SCAN+rVV10": 2.49, "HSE06-D3(BJ)": 3.53}, "dipole_e_Å": 0.75}, {"state": "the products together on the surface", "bonded_neighbours_Å": {"O115": "Ti100 1.71, Ru118 2.08", "H116": "C122 1.09", "Ru118": "C129 1.87, C133 1.93, C131 1.93, C119 2.24, C121 2.25, C120 2.29, O115 2.08", "C122": "H127 1.09, H116 1.09, H128 1.09, C120 1.50"}, "bader_charges_e": {"O115": -1.05, "H116": 0.01, "Ru118": 1.09, "C122": 0.04}, "gap_eV": {"r²SCAN+rVV10": 2.68, "HSE06-D3(BJ)": 3.71}, "dipole_e_Å": 0.6}], "vibrations_at_its_top": {"method": "r²SCAN+rVV10, harmonic, with imaginary wavenumbers written as negative", "moving_atoms": "C7H7O4Ru", "zero_point_energy_less_the_reactants_eV": -0.02, "wavenumbers_per_cm": [3334, 3228, 3182, 3179, 3115, 3098, 3095, 2122, 2057, 2049, 1534, 1491, 1471, 1398, 1334, 1061, 1025, 983, 972, 949, 913, 837, 819, 811, 733, 710, 681, 590, 565, 559, 546, 529, 516, 488, 464, 459, 451, 436, 431, 414, 387, 374, 278, 198, 137, 118, 104, 96, 91, 83, 67, 53, 46, 30, 21, 4, -83]}, "positions_Å": {"saddle 1": "Ti100 -0.50 8.39 15.29; O115 -1.29 9.59 16.46; H116 -2.19 9.91 16.23; Ru118 -2.24 10.13 18.91; C119 -3.59 11.86 18.61; C120 -4.15 10.76 17.85; C121 -4.36 9.59 18.69; C122 -4.03 10.66 16.47; H123 -3.22 12.71 18.06; H124 -4.08 12.11 19.54; H125 -4.60 8.65 18.20; H126 -4.89 9.75 19.62; H127 -4.26 9.73 15.97; H128 -3.73 11.52 15.88; C129 -2.47 10.32 20.71; O130 -2.64 10.45 21.84; C131 -0.55 11.08 18.85; O132 0.43 11.67 18.84; C133 -1.51 8.34 19.03; O134 -1.12 7.28 19.13", "the products together on the surface": "Ti100 -0.50 8.39 15.38; O115 -1.11 9.42 16.60; H116 -5.18 12.39 17.81; Ru118 -1.98 10.76 17.93; C119 -3.86 10.27 16.80; C120 -3.59 11.64 16.55; C121 -2.31 11.98 16.06; C122 -4.55 12.71 16.98; H123 -4.78 10.01 17.32; H124 -3.44 9.51 16.16; H125 -2.05 13.03 15.99; H126 -1.79 11.31 15.39; H127 -4.04 13.64 17.23; H128 -5.20 12.90 16.12; C129 -2.73 11.93 19.18; O130 -3.16 12.63 19.97; C131 -0.22 11.40 18.38; O132 0.80 11.79 18.69; C133 -2.08 9.28 19.16; O134 -2.15 8.38 19.85"}}, {"sort": "loss of its CO to the gas", "equation": "Ru(tmm)(CO)₃ → Ru(tmm)(CO)₂* + CO", "reacting_bonds": {"where_the_path's_search_began": "at an OH bonded to one Ti", "bonds_to_form": ["Ru118–O115"], "bonds_to_break": ["Ru118–C131"]}, "outcome": "One saddle was found on the path. The product has a lower form, which a learned potential found and DFT relaxed, and the way to it wasn't calculated.", "doubts": ["Some of these results are doubtful; see the notes after them."], "values": [{"quantity": "barrier, from the bound molecule to the highest saddle", "eV": {"r²SCAN+rVV10": 1.82, "HSE06-D3(BJ)": 1.83, "optB88-vdW": 1.71, "rev-vdW-DF2": 1.73}, "agreement": "The slab's 4 methods with dispersion span 0.12 eV, or 7% of r²SCAN+rVV10's value."}, {"quantity": "energy of the highest saddle, from the reactants apart", "eV": {"r²SCAN+rVV10": 0.98, "HSE06-D3(BJ)": 0.8, "optB88-vdW": 0.72, "rev-vdW-DF2": 1.06}, "agreement": "The slab's 4 methods with dispersion agree on the sign, and span 0.34 eV, or 35% of r²SCAN+rVV10's value."}, {"quantity": "reaction energy with all the products on the surface, from the reactants apart", "eV": {"r²SCAN+rVV10": 0.56, "HSE06-D3(BJ)": 0.32, "optB88-vdW": 0.34, "rev-vdW-DF2": 0.68}, "agreement": "The slab's 4 methods with dispersion agree on the sign, and span 0.36 eV, or 64% of r²SCAN+rVV10's value."}, {"quantity": "reaction energy with the by-product in the gas, from the reactants apart", "eV": {"r²SCAN+rVV10": 0.86, "HSE06-D3(BJ)": 0.64, "optB88-vdW": 0.67, "rev-vdW-DF2": 0.94}, "agreement": "The slab's 4 methods with dispersion agree on the sign, and span 0.30 eV, or 35% of r²SCAN+rVV10's value."}, {"quantity": "the same, with the product in its settled form", "eV": {"r²SCAN+rVV10": 0.73, "HSE06-D3(BJ)": 0.58, "optB88-vdW": 0.61, "rev-vdW-DF2": 0.85}, "agreement": "The slab's 4 methods with dispersion agree on the sign, and span 0.27 eV, or 37% of r²SCAN+rVV10's value."}, {"quantity": "desorption energy of the by-product, which includes the surface's relaxation afterwards, with no barrier searched for", "eV": {"r²SCAN+rVV10": 0.29, "HSE06-D3(BJ)": 0.31, "optB88-vdW": 0.34, "rev-vdW-DF2": 0.27}, "agreement": "The slab's 4 methods with dispersion agree on the sign, and span 0.07 eV, or 24% of r²SCAN+rVV10's value."}], "states": [{"state": "the saddle", "is": "a saddle", "energy_eV": 0.98, "lengths_Å": {"Ru118–O115": 2.79, "Ru118–C131": 2.77}, "angles_deg": {"C131–Ru118–O115": 62}, "imaginary_wavenumber_per_cm": 133, "bonded_neighbours_Å": {"O115": "H116 0.97, Ti100 1.84", "Ru118": "C133 1.86, C129 1.89, C120 2.08, C121 2.14, C122 2.26, C119 2.29", "C131": "O132 1.13"}, "bader_charges_e": {"O115": -1.17, "Ru118": 0.86, "C131": 1.12}, "gap_eV": {"r²SCAN+rVV10": 1.51, "HSE06-D3(BJ)": 2.42}, "dipole_e_Å": 0.21}, {"state": "the path's end", "is": "a minimum", "energy_eV": 0.56, "lengths_Å": {"Ru118–O115": 2.28, "Ru118–C131": 3.79}, "bonded_neighbours_Å": {"O115": "H116 0.97, Ti100 1.88, Ru118 2.28", "Ru118": "C133 1.85, C129 1.89, C120 2.07, C121 2.16, C119 2.25, C122 2.25, O115 2.28", "C131": "O132 1.12"}, "bader_charges_e": {"O115": -1.18, "Ru118": 0.93, "C131": 1.19}, "gap_eV": {"r²SCAN+rVV10": 1.18, "HSE06-D3(BJ)": 2.09}, "dipole_e_Å": 0.1}, {"state": "the surface after the step", "is": "a minimum", "lengths_Å": {"Ru118–O115": 2.28}, "bonded_neighbours_Å": {"O115": "H116 0.96, Ti100 1.89, Ru118 2.28", "Ru118": "C133 1.85, C129 1.89, C120 2.07, C121 2.16, C119 2.25, C122 2.25, O115 2.28"}, "bader_charges_e": {"O115": -1.17, "Ru118": 0.92}, "gap_eV": {"r²SCAN+rVV10": 1.16, "HSE06-D3(BJ)": 2.07}, "band_edges_from_the_vacuum_eV": {"r²SCAN+rVV10": {"highest_filled": -6.07, "lowest_empty": -4.91}, "HSE06-D3(BJ)": {"highest_filled": -6.55, "lowest_empty": -4.48}}, "dipole_e_Å": 0.06}, {"state": "the settled product", "bonded_neighbours_Å": {"O115": "H116 0.96, Ti100 1.89, Ru118 2.21", "Ru118": "C133 1.85, C129 1.89, C120 2.07, C121 2.16, C122 2.25, C119 2.27, O115 2.21"}, "bader_charges_e": {"O115": -1.17, "Ru118": 0.95}, "gap_eV": {"r²SCAN+rVV10": 1.21, "HSE06-D3(BJ)": 2.1}, "dipole_e_Å": 0.27}], "notes_on_the_results": {"doubts": ["Another proposed path, which might be lower, came to nothing in DFT. The path has a hump, at which no saddle was found."]}}], "rates": {"about": "Rates are by transition-state theory, from each named method's energies on r²SCAN+rVV10's structures, with a value for each temperature. The spread is the range of the methods' logarithms. rev-vdW-DF2 and optB88-vdW are close kin, so their agreement shows little. Gases are ideal, with their translation, rigid rotation, symmetry number and spin. Calculated vibrations are r²SCAN+rVV10's harmonic ones, of the whole molecule and of the surface's light atoms that it engages. A small imaginary one counts as real, and any under 50 cm⁻¹ is raised to that. Estimated vibrations come from a rule of ours, which turns a gas's rigid motions into soft vibrations and is fitted to calculated ones, so their prefactors are only typical ones. On 919 calculated states, most of them outside that fit, it misses the free energy's thermal part by 12% on average (about 13-fold in a rate at 280 °C), and by far more with bulky ligands, so it's shifted to match a like calculated state where there is one. Every site is taken to cover 0.2 nm², to match the calculated one, to ignore its neighbours and to trap each molecule that strikes it while it's empty. Desorption follows from that by detailed balance. “At once” marks a constant over kT/h, about 10¹³ s⁻¹, where this theory fails and no spread is given. A reaction's rate is how fast an unreacted site is converted for good, if that were its only reaction. A product can fall back until its by-product leaves, or until a further step uses it up, which is assumed to take a second. Only the time that a site spends unreacted is counted, so a rate can exceed that step's. The rate includes the wait for a molecule, so it can't exceed the collisions, and methods that all reach that limit may still differ on the barrier. Tunnelling, other conformers and a weakly bound molecule's free gliding are left out, so the spread isn't the whole error. These are single steps on an ideal face, and not rates of growth.", "celsius": [150, 250, 350, 450], "gas_pressure_Pa": 10, "log10_collisions_with_a_site_per_second": [4.2, 4.2, 4.1, 4.1], "the_whole_molecule": {"vibrations": "calculated", "entropy_of_adsorption_J_per_mol_K_at_250_C_and_1_bar": -177, "desorption": {"log10_prefactor_per_second_at_250_C": 17.2, "arrhenius_activation_energy_eV_at_250_C": {"r²SCAN+rVV10": 0.73, "rev-vdW-DF2": 0.56, "optB88-vdW": 0.87, "HSE06-D3(BJ)": 0.92, "ωB97M-V": 0.76}, "log10_rate_constant_per_second": {"r²SCAN+rVV10": [8.5, 10.2, 11.3, 12.1], "rev-vdW-DF2": [10.5, 11.8, 12.6, "at once"], "optB88-vdW": [6.8, 8.8, 10.1, 11.1], "HSE06-D3(BJ)": [6.3, 8.4, 9.8, 10.8], "ωB97M-V": [8.1, 9.9, 11.0, 11.8], "spread": [4.2, 3.4, 2.8, null]}}, "log10_share_of_sites_taken_if_it_did_not_react": {"r²SCAN+rVV10": [-4.3, -6.0, -7.1, -8.0], "rev-vdW-DF2": [-6.3, -7.6, -8.5, -9.1], "optB88-vdW": [-2.6, -4.6, -6.0, -7.0], "HSE06-D3(BJ)": [-2.0, -4.2, -5.6, -6.7], "ωB97M-V": [-3.9, -5.7, -6.9, -7.7], "spread": [4.3, 3.4, 2.9, 2.4]}}, "reactions": [{"equation": "O–H* + Ru(tmm)(CO)₃ → O–Ru(CO)₃(tmm·H)*", "note": "By r²SCAN+rVV10 at 450 °C its product mostly falls back, so its rate rests on the assumed further step, and would be higher if that is quicker.", "vibrations": "calculated", "over_its_transition_state_from_the_bound_molecule": {"log10_prefactor_per_second_at_250_C": 12.4, "arrhenius_activation_energy_eV_at_250_C": {"r²SCAN+rVV10": 1.09, "rev-vdW-DF2": 0.99, "optB88-vdW": 1.04, "HSE06-D3(BJ)": 1.21}, "log10_rate_constant_per_second": {"r²SCAN+rVV10": [-0.6, 1.9, 3.5, 4.8], "rev-vdW-DF2": [0.6, 2.9, 4.4, 5.5], "optB88-vdW": [-0.1, 2.3, 3.9, 5.1], "HSE06-D3(BJ)": [-2.0, 0.7, 2.6, 4.0], "spread": [2.6, 2.2, 1.8, 1.5]}}, "log10_reverse_rate_constant_per_second": {"r²SCAN+rVV10": [-7.2, -3.2, -0.6, 1.4], "rev-vdW-DF2": [-5.7, -2.1, 0.4, 2.2], "optB88-vdW": [-7.0, -3.1, -0.4, 1.5], "HSE06-D3(BJ)": [-7.8, -3.8, -1.0, 1.0], "spread": [2.1, 1.7, 1.4, 1.2]}, "log10_rate_of_first_reaching_its_product_per_site_per_second": {"r²SCAN+rVV10": [-4.9, -4.1, -3.6, -3.2], "rev-vdW-DF2": [-5.7, -4.8, -4.1, -3.6], "optB88-vdW": [-2.6, -2.3, -2.1, -1.9], "HSE06-D3(BJ)": [-4.1, -3.5, -3.0, -2.7], "spread": [3.1, 2.5, 2.0, 1.7]}, "log10_rate_per_site_per_second_if_it_were_the_only_reaction": {"r²SCAN+rVV10": [-4.9, -4.1, -3.7, -4.6], "rev-vdW-DF2": [-5.7, -4.8, -4.7, -5.9], "optB88-vdW": [-2.6, -2.3, -2.2, -3.4], "HSE06-D3(BJ)": [-4.1, -3.5, -3.1, -3.7], "spread": [3.1, 2.5, 2.5, 2.5]}}, {"equation": "Ru(tmm)(CO)₃ → Ru(tmm)(CO)₂* + CO", "vibrations": "calculated and estimated", "over_its_transition_state_from_the_bound_molecule": {"log10_prefactor_per_second_at_250_C": 12.4, "log10_rate_constant_per_second": {"r²SCAN+rVV10": [-8.9, -4.8, -2.0, -0.1], "rev-vdW-DF2": [-7.8, -3.9, -1.3, 0.6], "optB88-vdW": [-7.5, -3.7, -1.1, 0.7], "HSE06-D3(BJ)": [-9.0, -4.9, -2.1, -0.1], "spread": [1.5, 1.2, 1.0, 0.8]}}, "log10_rate_per_site_per_second_if_it_were_the_only_reaction": {"r²SCAN+rVV10": [-13.1, -10.8, -9.2, -8.0], "rev-vdW-DF2": [-14.0, -11.5, -9.8, -8.5], "optB88-vdW": [-10.1, -8.3, -7.1, -6.2], "HSE06-D3(BJ)": [-11.0, -9.1, -7.8, -6.8], "spread": [3.9, 3.2, 2.7, 2.3]}}]}, "notes_on_the_results": {"doubts": ["This is one patch of 1.5 nm² of one glass, whose sites differ from each other and from other patches'. It has a hollow about 5 Å deep. In r²SCAN+rVV10 its three water molecules gain 1.35, 1.05 and 0.44 eV in turn, so the last is too weakly bound to stay even in moist air, and the second would probably desorb in a hot, dry reactor."]}, "run_times": ["placing of the adsorbate's starts, by geometry alone: 4 s on 4 vCPUs (Intel Xeon).", "relaxations with a learned potential, and not DFT, 2 runs (134 atoms): 2 to 68 s each on one shared H100.", "anneals by molecular dynamics, and relaxations with a learned potential, and not DFT, 3 runs (132 to 134 atoms): 43 to 70 s each on one shared H100.", "search for poses with the learned potential PET-MAD-S 1.6.0 and D3 (134 atoms): 1,493 s on 16 vCPUs (AMD EPYC).", "r²SCAN+rVV10 relaxation, with the learned potential PET-MAD choosing the steps, 14 runs (117 to 134 atoms): 49 to 146 s each on 16 vCPUs (AMD EPYC).", "r²SCAN+rVV10 single point, with a search for lower electronic states, 16 runs (117 to 134 atoms): 97 to 391 s each on 16 vCPUs (AMD EPYC).", "r²SCAN+rVV10 relaxation of a molecule in the DFT code, with the learned potential PET-MAD choosing the steps, 2 runs (2 to 17 atoms): 21 to 42 s each on 8 vCPUs (AMD EPYC).", "r²SCAN+rVV10 single point of a molecule in the DFT code, with a search for lower electronic states, 2 runs (2 to 17 atoms): 22 to 45 s each on 8 vCPUs (AMD EPYC).", "search for the step's paths with the learned potential PET-MAD and D3(BJ), 2 runs (134 atoms): 3,480 to 9,516 s each on 16 vCPUs (AMD EPYC, Intel Xeon).", "first guesses at the step's saddles with the learned potential PET-MAD and D3(BJ), 2 runs (134 atoms): 471 to 511 s each on 16 vCPUs (AMD EPYC).", "searches for saddles and their ends with a learned potential, and not DFT, 6 runs (134 atoms): 27 to 356 s each on one shared H100.", "turning groups about their bonds, with no energies, 2 runs: 2 to 3 s each on 4 vCPUs (AMD EPYC).", "checks of the proposed structures with the learned potential PET-MAD and D3(BJ), 2 runs (134 atoms): 245 to 1,107 s each on 8 vCPUs (Intel Xeon).", "r²SCAN+rVV10 search for saddles and their ends in the DFT code, with the learned potential PET-MAD choosing the steps, 2 runs (134 atoms): 3,664 to 5,241 s each on 16 vCPUs (AMD EPYC).", "rev-vdW-DF2 single point of a molecule in the DFT code, with a search for lower electronic states, 2 runs (2 to 17 atoms): 17 to 36 s each on 8 vCPUs (AMD EPYC).", "optB88-vdW single point of a molecule in the DFT code, with a search for lower electronic states, 2 runs (2 to 17 atoms): 14 to 38 s each on 8 vCPUs (AMD EPYC).", "HSE06-D3(BJ) single point of a molecule in the DFT code, with a search for lower electronic states (17 atoms): 16 s on one H200.", "rev-vdW-DF2 single point, with a search for lower electronic states, 4 runs (117 to 134 atoms): 51 to 112 s each on 16 vCPUs (AMD EPYC).", "optB88-vdW single point, with a search for lower electronic states, 4 runs (117 to 134 atoms): 52 to 91 s each on 16 vCPUs (AMD EPYC).", "HSE06-D3(BJ) single point, with a search for lower electronic states, 2 runs (117 to 134 atoms): 23 to 29 s each on one H200.", "rev-vdW-DF2 single points on 4 structures in the DFT code, with a search for lower electronic states, 2 runs (134 atoms): 335 to 366 s each on 16 vCPUs (AMD EPYC).", "optB88-vdW single points on 4 structures in the DFT code, with a search for lower electronic states, 2 runs (134 atoms): 341 to 426 s each on 16 vCPUs (AMD EPYC).", "HSE06-D3(BJ) single points on 4 structures in the DFT code, with a search for lower electronic states (134 atoms): 88 s on one H200.", "HSE06-D3(BJ) single point, with a search for lower electronic states (132 atoms): 26 s on one H100.", "ωB97M-V single point, with a search for lower electronic states, 2 runs (117 to 132 atoms): 44 to 105 s each on one H200.", "HSE06-D3(BJ) single point of a molecule in the DFT code, with a search for lower electronic states (2 atoms): 14 s on 8 vCPUs (AMD EPYC).", "HSE06-D3(BJ) single points on 4 structures in the DFT code, with a search for lower electronic states (134 atoms): 90 s on one H100.", "r²SCAN+rVV10 force constants by finite differences in the DFT code, 9 runs (117 to 134 atoms): 159 to 1,455 s each on 16 vCPUs (AMD EPYC).", "r²SCAN+rVV10 force constants by finite differences in the DFT code (17 atoms): 810 s on 8 vCPUs (AMD EPYC).", "ωB97M-V single point of a molecule in the DFT code, with a search for lower electronic states (17 atoms): 24 s on one H200.", "ωB97M-V single point, with a search for lower electronic states (134 atoms): 49 s on one H100.", "HSE06-D3(BJ) single point, with a search for lower electronic states (134 atoms): 873 s on 16 vCPUs (AMD EPYC).", "ωB97M-V single point, with a search for lower electronic states (134 atoms): 2,470 s on 16 vCPUs (AMD EPYC)."]}